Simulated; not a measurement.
{"material": "amorphous SiO₂/largely crystalline HfO₂ with an oxide layer of 75% Sr and 25% Mg", "family": "dipole layers between amorphous silica and largely crystalline hafnia", "design": {"dopant": "Mg", "codopant": "Sr", "share": 75}, "added_cations_1e14_per_cm2": {"Mg": 1.81, "Sr": 5.44}, "method": "Learned potentials made this structure. NEP89 quenched the two films, and PET-MAD relaxed them, and then, with every mass set to 25 u, melted the middle of the stack at 5000 K, held it at 3200 K for 4.5 ps, cooled it to 1400 K in 9 ps and then to 100 K, and relaxed it. r²SCAN at 500 eV (PAW, Γ point, dipole correction) then relaxed it for up to 12 steps, towards 0.12 eV/Å. Atoms tagged 0 stayed where the potentials put them, and those tagged 2 moved as one body. The undoped stacks' and crystalline oxides' values were calculated beforehand in the DFT code, with the same PAW files. A threshold shift is the vacuum step of a blank, which is the same stack with a layer of HfO₂, less this stack's.", "check_against_measurements": "This method missed its check: for six elements, differences between mean shifts were 0.32 V off, where 0.25 was allowed and predicting no change gives 0.44. That supports a large change's direction, and not its size. The other quantities are unchecked. Measured with Sr alone, in other stacks: the most negative of five caps of unknown dose (Kirsch et al., Applied Physics Letters, 2008), whose shifts were 0.25 to 0.6 V in size (Sivasubramani et al., VLSI Symposium 2007).", "limits": "There is no silicon channel, gate metal or fixed charge, and the layer was put at the interface by hand. The potentials have no explicit long-range electrostatics. PET-MAD's energies favour large dipoles more than r²SCAN's do, so it probably exaggerates differences between layers. The slab's free faces can set its gap. The melt's height is fixed by an assumed volume for each oxide, which the added thickness mostly repeats.", "note": "This is one small glass. Its step scatters from glass to glass by 0.6 to 1.2 V, depending on the layer, so only the mean of many is a prediction. A state's shares are as the DFT code divides it among the atoms, and another division would give other shares.", "zero_of_the_shifts": "The blank only adds HfO₂ to HfO₂, which should shift nothing, yet its vacuum step lies 0.26 ± 0.05 V from that of the stack with no layer, for an unknown cause. So the zero of these shifts is unsure by about that much, and those from the blank were mostly more negative than the measured ones.", "threshold_shift_of_all_cells_V": {"mean": -1.016, "standard_error": 0.078, "cells": 127, "mean_from_the_stack_with_no_layer": -0.744}, "r2SCAN": {"vacuum_step_hafnia_less_silica_eV": 0.051, "slab_gap_eV": 3.834, "highest_filled_state_shares": {"O": 0.95, "Si": 0.0, "Hf": 0.05, "Mg": 0.0, "Sr": 0.0}, "lowest_empty_state_shares": {"O": 0.63, "Si": 0.24, "Hf": 0.0, "Mg": 0.01, "Sr": 0.11}, "threshold_shift_V": -1.39, "largest_force_left_eV_per_angstrom": 0.027, "dopants": {"Mg": {"effective_coordination_number": 3.87, "oxygen_bond_angstrom": 1.967, "share_of_its_oxygens_on_Si": 0.62, "share_of_its_oxygens_on_Hf": 0.38}, "Sr": {"effective_coordination_number": 4.85, "oxygen_bond_angstrom": 2.557, "share_of_its_oxygens_on_Si": 0.78, "share_of_its_oxygens_on_Hf": 0.26}}, "Si_O_Si_bridges": 41, "oxygens_on_one_Si": 14, "O_O_bonds": 0}, "structure_from_the_learned_potentials": {"cell_angstrom": [10.5, 10.5, 29.0], "elements": "O Si O O O O Si O O O Si O O O Si O O Si O Si O Si O O O Si O Si Si O Si Si O O O O Si O O O O O Si O O O O O Si Si Si Si O O O O O O O O Si O O Si Si Si O O Si O Si O Hf O O O Hf Hf Hf O O O Hf Hf O O O Hf Hf O O Hf O O O O Hf O O Hf Hf Hf O O O O O O Hf O Hf O O O O O Hf O Hf Hf O Hf O Hf O O O O O O Hf O Hf O O O O O Hf Hf O O O O Mg O O O Sr Sr Sr Sr O Sr O O Mg O O Sr", "tags": "1010111101100101101110101000101111011100001000010010101001000001011011002222222111221221121211111221122211222111212121212121212122112212121112111111111111111111", "positions_angstrom": [[5.277, 1.91, 13.116], [9.276, 6.598, 8.855], [4.685, 8.647, 11.262], [2.996, 5.014, 5.138], [8.15, 3.581, 10.019], [7.131, 9.648, 19.645], [7.543, 4.956, 10.661], [9.411, 9.352, 11.229], [1.563, 6.036, 6.869], [8.68, 6.157, 10.309], [9.799, 0.39, 11.126], [9.256, 2.443, 7.422], [2.486, 1.594, 8.862], [7.872, 5.454, 15.238], [8.118, 1.306, 7.311], [8.404, 1.315, 11.277], [9.951, 5.499, 13.646], [5.619, 5.34, 8.409], [3.936, 3.514, 11.509], [3.665, 9.729, 10.676], [4.065, 2.356, 15.395], [3.418, 9.474, 7.392], [2.2, 3.726, 13.504], [8.483, 7.932, 8.336], [9.123, 7.756, 14.734], [4.455, 5.193, 5.841], [5.246, 6.572, 5.478], [1.819, 4.564, 6.205], [1.444, 10.17, 12.834], [4.248, 5.209, 7.499], [9.958, 9.188, 14.939], [1.181, 2.295, 9.604], [2.318, 5.594, 11.636], [10.392, 5.938, 16.265], [0.328, 7.123, 8.801], [7.285, 4.878, 12.194], [4.74, 2.1, 11.606], [1.477, 3.009, 11.025], [0.644, 3.569, 8.71], [4.739, 2.2, 7.555], [10.146, 8.079, 6.427], [4.772, 8.794, 6.816], [6.258, 5.73, 14.928], [6.522, 4.073, 7.89], [7.016, 1.912, 6.277], [3.622, 9.763, 8.995], [6.17, 6.789, 7.937], [6.021, 2.289, 10.664], [5.922, 2.996, 6.799], [5.887, 7.631, 6.563], [7.502, 2.081, 10.133], [8.675, 8.676, 6.911], [0.317, 0.783, 12.379], [8.685, 10.321, 6.96], [0.07, 1.101, 9.83], [0.257, 4.085, 6.102], [2.465, 3.141, 6.727], [6.047, 6.942, 13.893], [2.119, 8.528, 7.245], [7.323, 1.287, 8.726], [10.026, 3.853, 7.556], [3.101, 0.407, 6.659], [5.366, 3.873, 5.539], [9.404, 6.143, 15.011], [0.922, 7.451, 7.308], [5.428, 2.671, 14.573], [5.582, 4.314, 14.319], [9.201, 5.213, 7.956], [2.396, 4.015, 11.941], [6.017, 5.353, 9.993], [3.167, 1.871, 7.407], [7.318, 8.254, 6.073], [9.772, 2.457, 22.332], [8.417, 9.461, 23.793], [3.166, 5.957, 23.803], [8.417, 5.957, 23.794], [9.785, 5.956, 22.326], [7.115, 4.204, 23.432], [9.784, 9.458, 22.324], [9.268, 5.956, 20.056], [0.375, 9.391, 16.219], [7.033, 2.438, 20.166], [1.87, 7.707, 23.433], [7.122, 7.708, 23.424], [1.657, 5.95, 19.991], [8.358, 0.721, 21.843], [5.967, 2.459, 23.861], [0.586, 2.445, 17.927], [8.32, 7.919, 19.737], [3.108, 4.2, 21.852], [1.647, 4.473, 17.988], [1.862, 0.709, 23.44], [5.37, 5.916, 16.275], [1.521, 7.64, 18.108], [6.835, 2.144, 15.139], [5.914, 9.695, 16.522], [5.574, 9.277, 18.422], [0.714, 2.457, 23.862], [5.637, 4.205, 22.048], [5.669, 2.527, 18.708], [2.834, 4.238, 19.685], [4.532, 5.958, 22.33], [0.389, 4.205, 22.05], [5.977, 5.962, 23.852], [1.767, 9.449, 19.914], [9.582, 2.426, 20.238], [3.121, 7.709, 21.848], [5.636, 0.711, 22.048], [4.52, 2.459, 22.339], [9.676, 4.025, 18.204], [2.975, 0.661, 19.686], [4.278, 5.923, 20.104], [5.978, 9.456, 23.854], [2.449, 0.32, 13.887], [5.647, 7.709, 22.036], [1.823, 2.441, 19.594], [7.115, 0.71, 23.431], [4.537, 0.712, 18.335], [4.532, 9.459, 22.332], [0.417, 9.464, 18.301], [3.158, 2.46, 23.821], [2.822, 7.689, 19.708], [8.359, 4.198, 21.844], [8.392, 4.034, 19.739], [0.725, 5.961, 23.857], [9.598, 9.544, 20.143], [3.166, 9.46, 23.804], [4.282, 2.478, 20.229], [0.388, 0.712, 22.049], [3.107, 0.721, 21.853], [5.356, 5.92, 18.279], [6.689, 7.35, 18.73], [1.864, 4.204, 23.439], [8.409, 2.459, 23.812], [4.29, 9.413, 20.18], [0.399, 7.708, 22.039], [2.157, 9.468, 11.495], [8.372, 7.71, 21.839], [8.334, 0.842, 19.624], [0.234, 5.994, 18.307], [7.16, 1.334, 17.955], [0.724, 9.455, 23.855], [6.749, 4.448, 18.619], [4.242, 4.087, 18.139], [7.37, 0.536, 16.155], [4.192, 7.745, 18.144], [8.722, 10.242, 14.78], [0.539, 9.016, 13.62], [4.719, 6.264, 11.956], [3.451, 10.436, 16.139], [2.815, 4.569, 15.931], [8.541, 3.424, 13.63], [3.956, 0.78, 11.141], [0.326, 7.096, 11.892], [9.52, 7.817, 18.198], [1.206, 2.538, 16.088], [2.184, 2.118, 14.48], [1.866, 0.484, 17.937], [9.778, 0.784, 18.133], [7.243, 8.936, 13.184]]}, "structure_after_r2SCAN": {"cell_angstrom": [10.5, 10.5, 29.0], "elements": "O Si O O O O Si O O O Si O O O Si O O Si O Si O Si O O O Si O Si Si O Si Si O O O O Si O O O O O Si O O O O O Si Si Si Si O O O O O O O O Si O O Si Si Si O O Si O Si O Hf O O O Hf Hf Hf O O O Hf Hf O O O Hf Hf O O Hf O O O O Hf O O Hf Hf Hf O O O O O O Hf O Hf O O O O O Hf O Hf Hf O Hf O Hf O O O O O O Hf O Hf O O O O O Hf Hf O O O O Mg O O O Sr Sr Sr Sr O Sr O O Mg O O Sr", "tags": "1010111101100101101110101000101111011100001000010010101001000001011011002222222111221221121211111221122211222111212121212121212122112212121112111111111111111111", "positions_angstrom": [[5.241, 2.057, 13.0], [9.276, 6.598, 8.855], [4.761, 8.758, 11.251], [2.996, 5.014, 5.138], [8.215, 3.584, 9.922], [7.342, 9.9, 19.365], [7.6, 4.912, 10.66], [9.412, 9.385, 11.144], [1.563, 6.036, 6.869], [8.683, 6.162, 10.302], [9.802, 0.42, 11.068], [9.256, 2.443, 7.422], [2.486, 1.594, 8.862], [7.97, 5.596, 15.042], [8.118, 1.306, 7.311], [8.403, 1.321, 11.24], [10.031, 5.714, 13.445], [5.619, 5.34, 8.409], [3.937, 3.599, 11.276], [3.713, 9.801, 10.654], [4.165, 2.509, 15.279], [3.418, 9.474, 7.392], [2.334, 3.859, 13.368], [8.483, 7.932, 8.336], [9.127, 7.952, 14.58], [4.455, 5.193, 5.841], [5.246, 6.572, 5.478], [1.819, 4.564, 6.205], [1.5, 10.264, 12.738], [4.248, 5.209, 7.499], [10.008, 9.356, 14.751], [1.18, 2.298, 9.593], [2.328, 5.664, 11.433], [10.516, 6.172, 16.018], [0.328, 7.123, 8.801], [7.427, 4.696, 12.185], [4.748, 2.206, 11.485], [1.463, 3.028, 11.005], [0.644, 3.569, 8.71], [4.739, 2.2, 7.555], [10.146, 8.079, 6.427], [4.772, 8.794, 6.816], [6.374, 5.89, 14.677], [6.522, 4.073, 7.89], [7.016, 1.912, 6.277], [3.622, 9.763, 8.995], [6.17, 6.789, 7.937], [6.045, 2.375, 10.573], [5.922, 2.996, 6.799], [5.887, 7.631, 6.563], [7.532, 2.114, 10.107], [8.675, 8.676, 6.911], [0.341, 0.839, 12.281], [8.685, 10.321, 6.96], [0.056, 1.117, 9.762], [0.257, 4.085, 6.102], [2.465, 3.141, 6.727], [6.211, 7.048, 13.575], [2.119, 8.528, 7.245], [7.323, 1.287, 8.726], [10.026, 3.853, 7.556], [3.101, 0.407, 6.659], [5.366, 3.873, 5.539], [9.476, 6.348, 14.813], [0.922, 7.451, 7.308], [5.491, 2.865, 14.406], [5.543, 4.514, 14.162], [9.201, 5.213, 7.956], [2.431, 4.101, 11.794], [6.07, 5.356, 9.99], [3.167, 1.871, 7.407], [7.318, 8.254, 6.073], [9.996, 2.719, 22.029], [8.642, 9.722, 23.49], [3.391, 6.218, 23.5], [8.641, 6.218, 23.491], [10.009, 6.217, 22.022], [7.34, 4.466, 23.128], [10.009, 9.72, 22.021], [9.476, 6.21, 19.758], [0.457, 9.611, 15.986], [7.231, 2.696, 19.858], [2.094, 7.968, 23.129], [7.346, 7.969, 23.121], [1.858, 6.207, 19.707], [8.583, 0.982, 21.539], [6.192, 2.721, 23.557], [0.711, 2.706, 17.714], [8.516, 8.171, 19.453], [3.333, 4.461, 21.548], [1.808, 4.7, 17.729], [2.087, 0.97, 23.136], [5.495, 6.224, 15.994], [1.713, 7.894, 17.821], [6.94, 2.389, 14.908], [6.076, 9.894, 16.227], [5.78, 9.524, 18.165], [0.939, 2.719, 23.559], [5.862, 4.466, 21.744], [5.861, 2.789, 18.406], [3.034, 4.487, 19.4], [4.757, 6.219, 22.027], [0.613, 4.466, 21.746], [6.201, 6.224, 23.549], [1.979, 9.708, 19.635], [9.794, 2.695, 19.909], [3.346, 7.971, 21.545], [5.861, 0.973, 21.745], [4.745, 2.72, 22.036], [9.819, 4.288, 17.9], [3.177, 0.922, 19.387], [4.482, 6.188, 19.801], [6.202, 9.717, 23.551], [2.515, 0.453, 13.747], [5.872, 7.97, 21.733], [2.029, 2.686, 19.326], [7.34, 0.972, 23.128], [4.736, 0.952, 18.045], [4.756, 9.72, 22.029], [0.599, 9.722, 18.049], [3.383, 2.722, 23.517], [3.023, 7.945, 19.42], [8.584, 4.46, 21.54], [8.568, 4.299, 19.444], [0.95, 6.222, 23.553], [9.805, 9.798, 19.848], [3.39, 9.722, 23.501], [4.494, 2.744, 19.92], [0.613, 0.973, 21.746], [3.332, 0.982, 21.55], [5.547, 6.184, 17.996], [6.879, 7.604, 18.46], [2.088, 4.466, 23.136], [8.633, 2.721, 23.508], [4.51, 9.665, 19.884], [0.624, 7.969, 21.736], [2.207, 9.541, 11.415], [8.596, 7.971, 21.535], [8.523, 1.099, 19.336], [0.415, 6.256, 18.05], [7.338, 1.562, 17.664], [0.949, 9.716, 23.552], [6.927, 4.712, 18.324], [4.422, 4.35, 17.836], [7.489, 0.746, 15.883], [4.376, 8.025, 17.842], [8.82, 10.448, 14.519], [0.612, 9.088, 13.473], [4.71, 6.373, 11.841], [3.651, 10.496, 15.92], [2.978, 4.783, 15.698], [8.891, 3.48, 13.688], [3.99, 0.862, 11.052], [0.394, 7.209, 11.741], [9.704, 8.068, 17.919], [1.156, 2.811, 15.822], [2.282, 2.253, 14.382], [2.052, 0.735, 17.64], [9.951, 1.027, 17.856], [7.318, 9.094, 12.946]]}, "run_times": ["melt and quench of 2 cells with the learned potential PET-MAD, 64 runs (160 atoms): 2,063 to 6,401 s each on 4 vCPUs (AMD EPYC, Intel Xeon).", "r²SCAN relaxation, 127 runs (160 atoms): 87 to 799 s each on 16 vCPUs (AMD EPYC, Intel Xeon).", "HSE06 single point, 4 runs (160 atoms): 402 to 529 s each on 16 vCPUs (AMD EPYC)."]}